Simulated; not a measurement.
{"formula": "Cu3Te2S2", "space_group": "C2/m", "property": "orbital make-up of the electronic states", "method": {"name": "r²SCAN, with Löwdin's projections of the states", "program": "our DFT code", "known_error": "In our tests on 61 crystals, our DFT code and VASP agreed within 0.05 eV on a centre and 1 point on a share nine times in ten, but another choice of orbitals often changes a share by 10 to 60% of itself, and typically moves a centre by 0.1 eV, or by 0.3 for an early metal's d and 0.7 for a metal's p."}, "notes": ["Our DFT code projects the states on free atoms' orbitals, made orthogonal by Löwdin's method, and our own script averages over energy, so counts and shares are approximate.", "A shell's centre is the mean energy of the middle 80% of its filled states, over all its element's atoms, and its marks are the means around their 10% and 90% points. Its count includes its share of the bonds, so a formally empty shell has one too.", "Energies are from the Fermi level, and states are counted down to −12 eV, or −17 for Te 5s, Te 5p and S 3p. A shell may have gaps between its marks, so its centre is a mean and needn't be a level. Weight in a distant band can pull a mark far out, and the centre too.", "Densities of states are of both spins, and are converged to about 5%, except beside narrow peaks and in dips. Those at the Fermi level are averaged over about 0.1 eV, so beside a steep edge they take in its tail.", "The rest of the states lies in shells that aren't named, such as most elements' outer s, or in no orbital, as between the atoms. Most metals' empty p shells aren't projected on, so their neighbours' counts and shares take in part of that weight.", "These states are calculated without spin–orbit coupling, which would split Te 5p."], "values": {"filled_shells": {"Cu 3d": {"electrons_per_atom": 9.6, "centre_eV": -2.54, "lower_mark_eV": -4.2, "upper_mark_eV": -1.2}, "Te 5s": {"electrons_per_atom": 1.9, "centre_eV": -11.65, "lower_mark_eV": -13.5, "upper_mark_eV": -6.9}, "Te 5p": {"electrons_per_atom": 4.1, "centre_eV": -3.47, "lower_mark_eV": -6.4, "upper_mark_eV": -0.7}, "S 3p": {"electrons_per_atom": 4.9, "centre_eV": -3.65, "lower_mark_eV": -5.9, "upper_mark_eV": -0.6}}, "states_at_the_fermi_level_per_eV_per_atom": 0.5, "mean_states_per_eV_per_atom_in_ranges_from_the_fermi_level": {"−1.5 to 0 eV": 0.81, "−0.3 to 0 eV": 0.7, "0 to 0.3 eV": 0.35, "0 to 1.5 eV": 0.31}, "shares_at_the_fermi_level_percent": {"S 3p": 40, "Cu 3d": 36, "Te 5p": 19, "Te 5s": 1, "the rest": 4}, "states_at_the_fermi_level_per_eV_per_atom_of_its_element": {"Cu 3d": 0.42, "Te 5s": 0.015, "Te 5p": 0.34, "S 3p": 0.7}}, "structure": {"cell": {"a": 11.915, "b": 3.877, "c": 6.891, "beta": 115.89}, "sites": [["Cu", "2a", 0, 0, 0], ["Cu", "4i", 0.3236, 0, 0.4659], ["Te", "4i", 0.3485, 0, 0.1071], ["S", "4i", 0.1072, 0, 0.3506]], "relaxed_in": "r²SCAN", "starting_structure": "a calculated one from the Alexandria database"}, "ground_state": {"method": "r²SCAN", "program": "our DFT code", "energy_above_hull_meV_per_atom": 62, "magnetic_order": "none"}, "notes_on_the_results": {"notes": ["Within 1.5 eV of the Fermi level the density of states, per eV and atom and averaged over about 0.1 eV, is highest (1.02) at the lower end of that range. Within 1.5 eV of the Fermi level it is lowest (0.21) at +0.35 eV."]}, "run_times": {"this_property": ["Our DFT code, r²SCAN single point with density of states (7 atoms, 600 k-points, 3,564-point k-mesh for the density of states): 38 s on 16 vCPUs (AMD EPYC)."]}}